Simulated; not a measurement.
{"formula": "CdSc2Se4", "space_group": "Fd-3m", "property": "self-trapping of a carrier as a small polaron", "of": {"carrier": "electron"}, "method": {"name": "r²SCAN+rVV10 supercell at one k-point, searched from several distortions in PBEsol, with the carrier's self-interaction avoided by taking its energy from an orbital of the distorted, neutral cell and its forces from a run with a twentieth of it", "program": "VASP 6.6.1, with our DFT code for the permittivities", "known_error": "In 34 cases in oxides and halides, of which only three were free holes, it agreed with measurement on whether a carrier traps itself."}, "notes": ["A starting distortion around a single atom was calculated for Sc, and for no other element."], "caution": "The crystal's structure or ground state is in some doubt; see the notes after the results.", "structure": {"origin_choice": 2, "cell": {"a": 11.229}, "sites": [["Cd", "8a", 0.125, 0.125, 0.125], ["Sc", "16d", 0.5, 0.5, 0.5], ["Se", "32e", 0.2596, 0.2596, 0.2596]], "relaxed_in": "r²SCAN+rVV10", "starting_structure": "a calculated one from the Materials Project"}, "values": {"trapping_energy_eV": 0.0}, "ground_state": {"method": "r²SCAN+rVV10", "program": "our DFT code", "energy_above_hull_meV_per_atom": 0, "magnetic_order": "none"}, "notes_on_the_results": {"notes": ["The supercell has 56 atoms, and its images lie 11.2 Å apart. In that cell, at one mean-value k-point, away from Γ, VASP relaxed two starting distortions with PBEsol, in which none bound the electron, and then the likeliest of them with r²SCAN+rVV10. In r²SCAN+rVV10, at that k-point, the undistorted cell's lowest empty orbital is 65% on Sc, 20% on Cd and 14% on Se, counting only what lies within spheres about the atoms, which would miss much of it if it is s-like.", "No self-trapped electron was found. From the likeliest starting structure it spread too far to count as localised in both functionals, even when the forces that it exerts on the atoms were artificially increased. So the trapping energy is given as 0. A large polaron, wider than the cell, isn't ruled out.", "The remaining notes are on the crystal's structure and ground state.", "At its size, the gap in r²SCAN+rVV10 is typically 20 to 40% too narrow, by our tests, and can be under half the real one."]}, "run_times": {"this_property": ["Our DFT code, r²SCAN single point, 2 runs (14 atoms): 6 s (3×3×3 k-mesh) and 10 s (5×5×5 k-mesh) on 4 vCPUs (AMD EPYC).", "Our DFT code, r²SCAN single point with band energies, 2 runs (14 atoms, 4×4×4 k-mesh): 10 s (bands at 2 k-points) and 20 s (bands at 32 k-points) on 4 vCPUs (AMD EPYC).", "Our DFT code, r²SCAN DFPT Γ-point phonons, permittivity and Born charges with their ground state (14 atoms, 4×4×4 k-mesh, 6×6×6 k-mesh for the density and further k-points of its own for the field's response): 2.4 min on 4 vCPUs (Intel Xeon 6975P-C)."]}}